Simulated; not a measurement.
{"formula": "FeAlO3", "space_group": "Pnma", "property": "electric field gradients and quadrupole couplings", "method": {"name": "r²SCAN+U (U = 2.5 eV on Fe)", "program": "dft", "known_error": "In our tests on 74 crystals, none a known magnet or with a U, 83 quadrupole couplings lay typically 10% from the measured ones, but small ones can be far off, and in four salts with nearly degenerate d orbitals Fe's Mössbauer splittings were mostly 1.6 to 3 times too large."}, "notes": ["The gradients are for atoms at rest. Vzz is the tensor's principal value of largest size. A coupling is the size of eQVzz/h, for the isotope's tabulated quadrupole moment Q (Stone, IAEA, INDC(NDS)-0833, 2021). A site's number counts its element's sites in the structure's order.", "The gradients are those of the magnetic state, whose order, uneven filling of the orbitals or slight distortion can give a site a gradient or an asymmetry that the structure's symmetry forbids. Where it makes a site's atoms differ, the largest is given. An NQR line leaves out the hyperfine field of that order, which would split it.", "The remaining notes are on the crystal's structure and ground state.", "In our tests on oxides, the gap in r²SCAN with a U missed measured ones by 0.5 eV on average, and was about as often too wide as too narrow.", "r²SCAN+U can choose the wrong magnetic order, or give one to a crystal that really has none."], "caution": "Some of these results are doubtful; see the notes after them.", "values": {"sites": {"Fe": {"Vzz_1e21_V_per_m2": -5.59, "asymmetry": 0.95}, "Al": {"Vzz_1e21_V_per_m2": 1.67, "asymmetry": 0.36, "Vzz_axis": "towards a neighbouring O", "isotope": "27Al", "quadrupole_coupling_size_MHz": 5.91, "highest_NQR_line_MHz": 1.73}, "O1": {"Vzz_1e21_V_per_m2": -4.15, "asymmetry": 0.78, "isotope": "17O", "quadrupole_coupling_size_MHz": 2.57, "highest_NQR_line_MHz": 0.704}, "O2": {"Vzz_1e21_V_per_m2": -1.8, "asymmetry": 0.67, "isotope": "17O", "quadrupole_coupling_size_MHz": 1.12, "highest_NQR_line_MHz": 0.312}}}, "structure": {"cell": {"a": 5.071, "b": 7.271, "c": 4.814}, "sites": [["Fe", "4c", 0.0635, 0.25, 0.4754], ["Al", "4a", 0, 0, 0], ["O", "4c", 0.4379, 0.25, 0.639], ["O", "8d", 0.1942, 0.572, 0.6907]], "relaxed_in": "r²SCAN+U (U = 2.5 eV on Fe)", "starting_structure": "a calculated one from the Alexandria database"}, "ground_state": {"method": "r²SCAN+U", "program": "dft", "energy_above_hull_meV_per_atom": 74, "magnetic_order": "antiferromagnetic"}, "notes_on_the_results": {"notes": ["By Löwdin's projections, Al's p orbital along the axis of Vzz holds 0.45 electrons, and the two across it 0.47 each on average. These counts move charge from anions to cations, so they compare only between sites with like neighbours, and to about 0.03 electron. In our tests an imbalance of under 0.2 electron followed the gradient poorly.", "Where the asymmetry is near 1, Vzz's sign and axis say little.", "The remaining notes are on the crystal's structure and ground state.", "Another structure of this formula, one from the Materials Project in space group Pna2_1, lies 53 meV per atom below the crystal."]}, "run_times": {"this_property": ["r²SCAN+U single point with electric field gradients (20 atoms, 216 k-points, spin-polarised): 17 s on 16 vCPUs (AMD EPYC).", "r²SCAN+U single point (20 atoms, 216 k-points, spin-polarised): 30 s on 16 vCPUs (AMD EPYC).", "Together these used 13 vCPU-minutes."]}}